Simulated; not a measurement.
{"formula": "TlCuHfSeS2", "space_group": "Cmcm", "property": "electric field gradients and quadrupole couplings", "method": {"name": "r²SCAN", "program": "dft", "known_error": "In our tests on 74 crystals, 83 quadrupole couplings of various elements lay typically 10% from the measured ones, and within 25% four times in five, though small ones can be far off."}, "notes": ["The gradients are for atoms at rest. Vzz is the tensor's principal value of largest size. A coupling is the size of eQVzz/h, for the isotope's tabulated quadrupole moment Q (Stone, IAEA, INDC(NDS)-0833, 2021).", "Spin–orbit coupling is left out, which can move the gradients at and beside Tl and Hf. In our tests it moved some heavy elements' by next to nothing, and Bi's in Bi₂Se₃ by over half.", "We haven't compared a gradient at Tl with measurement, so the known error doesn't cover it.", "The remaining notes are on the crystal's structure and ground state.", "r²SCAN puts Cu's and Ag's filled d levels too high, so such a compound's gap is typically 0.6 to 1.1 eV too narrow, and can close."], "structure": {"cell": {"a": 3.737, "b": 14.544, "c": 10.009}, "sites": [["Tl", "4c", 0, 0.2442, 0.25], ["Cu", "4c", 0, 0.5384, 0.25], ["Hf", "4a", 0, 0, 0], ["Se", "4c", 0, 0.9297, 0.25], ["S", "8f", 0, 0.3841, 0.5531]], "relaxed_in": "r²SCAN", "starting_structure": "a calculated one from the Open Quantum Materials Database"}, "values": {"sites": {"Tl": {"Vzz_1e21_V_per_m2": -7.88, "asymmetry": 0.55}, "Cu": {"Vzz_1e21_V_per_m2": 1.16, "asymmetry": 0.1, "Vzz_axis": "along a", "isotope": "63Cu", "quadrupole_coupling_size_MHz": 6.15, "highest_NQR_line_MHz": 3.08}, "Hf": {"Vzz_1e21_V_per_m2": 10.8, "asymmetry": 0.14, "isotope": "177Hf", "quadrupole_coupling_size_MHz": 880, "highest_NQR_line_MHz": 188}, "Se": {"Vzz_1e21_V_per_m2": 3.48, "asymmetry": 0.27}, "S": {"Vzz_1e21_V_per_m2": 2.71, "asymmetry": 0.26, "isotope": "33S", "quadrupole_coupling_size_MHz": 4.54, "highest_NQR_line_MHz": 2.3}}}, "ground_state": {"method": "r²SCAN", "program": "dft", "energy_above_hull_meV_per_atom": 15, "magnetic_order": "none"}, "notes_on_the_results": {"notes": ["By Löwdin's projections, Cu's d orbitals hold 9.73 electrons, and dxy + dx²−y² − (dxz + dyz)/2 − dz² is −0.04, with z along the axis of Vzz. These counts move charge from anions to cations, so they compare only between sites with like neighbours, and to about 0.03 electron. A positive imbalance makes Vzz more positive, but uneven p orbitals, which aren't counted, often outweigh it."]}, "run_times": {"this_property": ["r²SCAN single point with electric field gradients (12 atoms, 144 k-points): 18 s on 4 vCPUs (Intel Xeon).", "r²SCAN single point (12 atoms, 144 k-points): 27 s on 4 vCPUs (Intel Xeon).", "Together these used 3.0 vCPU-minutes."]}}